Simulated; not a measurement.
{"formula": "AlSb", "space_group": "F-43m", "property": "sound and Debye temperature", "units": {"Debye temperature": "K", "longitudinal speed of sound": "km/s", "transverse speed of sound": "km/s"}, "notes": ["The starting structure is a measured one from the Crystallography Open Database, with 2 atoms in the primitive cell.", "A method without structure_from relaxed the crystal itself. Its time sums all of its runs on this crystal, with any search of magnetic orders. A method with structure_from starts from that ground state, whose runs its time leaves out, and so does one with relaxed_again_from, which then relaxes the crystal by its own method. Runs on elements and free atoms, which many crystals share, are mostly left out too. Machines differ, so like runs' times can differ severalfold. K-points are counted before symmetry."], "calculated": {"the local density approximation": [{"method": "LDA, from the elastic constants", "program": "our DFT code", "structure_from": "LDA", "calculation": "Christoffel's equation for sound", "values": {"longitudinal speed of sound": 4.73, "transverse speed of sound": 2.64, "Debye temperature": 285}, "vCPU_hours": 0.0078, "longest_run": "Our DFT code, LDA relaxation in a fixed cell for the elastic constants (2 atoms, 7×7×7 k-mesh, 3 steps): 4 s on 4 vCPUs (Intel Xeon)"}], "GGAs": [{"method": "AM05, from the elastic constants", "program": "VASP 6.6.1", "structure_from": "AM05", "calculation": "Christoffel's equation for sound", "values": {"longitudinal speed of sound": 4.69, "transverse speed of sound": 2.66, "Debye temperature": 284}}, {"method": "BLYP, from the elastic constants", "program": "our DFT code", "structure_from": "BLYP", "calculation": "Christoffel's equation for sound", "values": {"longitudinal speed of sound": 4.56, "transverse speed of sound": 2.73, "Debye temperature": 283}, "vCPU_hours": 0.022, "longest_run": "Our DFT code, BLYP relaxation in a fixed cell for the elastic constants (2 atoms, 9×9×9 k-mesh, 3 steps): 10 s on 4 vCPUs (Intel Xeon)"}, {"method": "PBE, from the elastic constants", "program": "our DFT code", "structure_from": "PBE", "calculation": "Christoffel's equation for sound", "values": {"longitudinal speed of sound": 4.64, "transverse speed of sound": 2.67, "Debye temperature": 281}, "vCPU_hours": 0.0078, "longest_run": "Our DFT code, PBE relaxation in a fixed cell for the elastic constants (2 atoms, 7×7×7 k-mesh, 3 steps): 4 s on 4 vCPUs (Intel Xeon)"}, {"method": "PBEsol, from the elastic constants", "program": "our DFT code", "structure_from": "PBEsol", "calculation": "Christoffel's equation for sound", "values": {"longitudinal speed of sound": 4.68, "transverse speed of sound": 2.62, "Debye temperature": 280}, "vCPU_hours": 0.0089, "longest_run": "Our DFT code, PBEsol relaxation in a fixed cell for the elastic constants (2 atoms, 7×7×7 k-mesh, 3 steps): 4 s on 4 vCPUs (Intel Xeon)"}, {"method": "revPBE, from the elastic constants", "program": "our DFT code", "structure_from": "revPBE", "calculation": "Christoffel's equation for sound", "values": {"longitudinal speed of sound": 4.61, "transverse speed of sound": 2.68, "Debye temperature": 281}, "vCPU_hours": 0.0089, "longest_run": "Our DFT code, revPBE relaxation in a fixed cell for the elastic constants (2 atoms, 7×7×7 k-mesh, 3 steps): 4 s on 4 vCPUs (Intel Xeon)"}, {"method": "RPBE, from the elastic constants", "program": "our DFT code", "structure_from": "RPBE", "calculation": "Christoffel's equation for sound", "values": {"longitudinal speed of sound": 4.6, "transverse speed of sound": 2.69, "Debye temperature": 281}, "vCPU_hours": 0.0089, "longest_run": "Our DFT code, RPBE relaxation in a fixed cell for the elastic constants (2 atoms, 7×7×7 k-mesh, 3 steps): 4 s on 4 vCPUs (Intel Xeon)"}], "GGAs with dispersion forces": [{"method": "BEEF-vdW, from the elastic constants", "program": "VASP 6.6.1", "structure_from": "BEEF-vdW", "calculation": "Christoffel's equation for sound", "values": {"longitudinal speed of sound": 4.63, "transverse speed of sound": 2.68, "Debye temperature": 282}}, {"method": "optB86b-vdW, from the elastic constants", "program": "VASP 6.6.1", "structure_from": "optB86b-vdW", "calculation": "Christoffel's equation for sound", "values": {"longitudinal speed of sound": 4.69, "transverse speed of sound": 2.65, "Debye temperature": 282}}, {"method": "optB88-vdW, from the elastic constants", "program": "VASP 6.6.1", "structure_from": "optB88-vdW", "calculation": "Christoffel's equation for sound", "values": {"longitudinal speed of sound": 4.65, "transverse speed of sound": 2.68, "Debye temperature": 283}}, {"method": "PBE+D3, from the elastic constants", "program": "our DFT code", "structure_from": "PBE+D3", "calculation": "Christoffel's equation for sound", "values": {"longitudinal speed of sound": 4.7, "transverse speed of sound": 2.64, "Debye temperature": 282}, "vCPU_hours": 0.0078, "longest_run": "Our DFT code, PBE+D3 relaxation in a fixed cell for the elastic constants (2 atoms, 7×7×7 k-mesh, 3 steps): 4 s on 4 vCPUs (Intel Xeon)"}, {"method": "rev-vdW-DF2, from the elastic constants", "program": "VASP 6.6.1", "structure_from": "rev-vdW-DF2", "calculation": "Christoffel's equation for sound", "values": {"longitudinal speed of sound": 4.65, "transverse speed of sound": 2.65, "Debye temperature": 281}}, {"method": "revPBE+D3, from the elastic constants", "program": "our DFT code", "structure_from": "revPBE+D3", "calculation": "Christoffel's equation for sound", "values": {"longitudinal speed of sound": 4.72, "transverse speed of sound": 2.62, "Debye temperature": 282}, "vCPU_hours": 0.0078, "longest_run": "Our DFT code, revPBE+D3 relaxation in a fixed cell for the elastic constants (2 atoms, 7×7×7 k-mesh, 3 steps): 4 s on 4 vCPUs (Intel Xeon)"}, {"method": "rVV10, from the elastic constants", "program": "VASP 6.6.1", "structure_from": "rVV10", "calculation": "Christoffel's equation for sound", "values": {"longitudinal speed of sound": 4.63, "transverse speed of sound": 2.64, "Debye temperature": 278}}, {"method": "vdW-DF-cx, from the elastic constants", "program": "VASP 6.6.1", "structure_from": "vdW-DF-cx", "calculation": "Christoffel's equation for sound", "values": {"longitudinal speed of sound": 4.69, "transverse speed of sound": 2.63, "Debye temperature": 280}}, {"method": "vdW-DF2, from the elastic constants", "program": "VASP 6.6.1", "structure_from": "vdW-DF2", "calculation": "Christoffel's equation for sound", "values": {"longitudinal speed of sound": 4.48, "transverse speed of sound": 2.67, "Debye temperature": 275}}, {"method": "vdW-DF3-opt2, from the elastic constants", "program": "VASP 6.6.1", "structure_from": "vdW-DF3-opt2", "calculation": "Christoffel's equation for sound", "values": {"longitudinal speed of sound": 4.66, "transverse speed of sound": 2.65, "Debye temperature": 281}}], "meta-GGAs": [{"method": "LAK, from the elastic constants", "program": "VASP 6.6.1", "structure_from": "LAK", "calculation": "Christoffel's equation for sound", "values": {"longitudinal speed of sound": 4.92, "transverse speed of sound": 2.9, "Debye temperature": 303}}, {"method": "MS2, from the elastic constants", "program": "VASP 6.6.1", "structure_from": "MS2", "calculation": "Christoffel's equation for sound", "values": {"longitudinal speed of sound": 4.85, "transverse speed of sound": 2.77, "Debye temperature": 294}}, {"method": "OFR2, from the elastic constants", "program": "VASP 6.6.1", "structure_from": "OFR2", "calculation": "Christoffel's equation for sound", "values": {"longitudinal speed of sound": 4.79, "transverse speed of sound": 2.69, "Debye temperature": 288}}, {"method": "revTPSS, from the elastic constants", "program": "VASP 6.6.1", "structure_from": "revTPSS", "calculation": "Christoffel's equation for sound", "values": {"longitudinal speed of sound": 4.71, "transverse speed of sound": 2.65, "Debye temperature": 283}}, {"method": "r²SCAN+D3, from the elastic constants", "program": "our DFT code", "structure_from": "r²SCAN+D3", "calculation": "Christoffel's equation for sound", "values": {"longitudinal speed of sound": 4.88, "transverse speed of sound": 2.78, "Debye temperature": 297}, "vCPU_hours": 0.016, "longest_run": "Our DFT code, r²SCAN+D3 relaxation in a fixed cell for the elastic constants (2 atoms, 7×7×7 k-mesh, 3 steps): 7 s on 4 vCPUs (Intel Xeon)"}, {"method": "r²SCAN+D4, from the elastic constants", "program": "our DFT code", "structure_from": "r²SCAN+D4", "calculation": "Christoffel's equation for sound", "values": {"longitudinal speed of sound": 4.88, "transverse speed of sound": 2.78, "Debye temperature": 297}, "vCPU_hours": 0.019, "longest_run": "Our DFT code, r²SCAN+D4 relaxation in a fixed cell for the elastic constants (2 atoms, 7×7×7 k-mesh, 3 steps): 7 s on 4 vCPUs (Intel Xeon)"}, {"method": "r²SCAN+rVV10, from the elastic constants", "program": "our DFT code", "structure_from": "r²SCAN+rVV10", "calculation": "Christoffel's equation for sound", "values": {"longitudinal speed of sound": 4.87, "transverse speed of sound": 2.76, "Debye temperature": 295}, "vCPU_hours": 0.036, "longest_run": "Our DFT code, r²SCAN+rVV10 relaxation in a fixed cell for the elastic constants (2 atoms, 7×7×7 k-mesh, 3 steps): 16 s on 4 vCPUs (Intel Xeon)"}, {"method": "r²SCAN, from the elastic constants", "program": "our DFT code", "structure_from": "r²SCAN", "calculation": "Christoffel's equation for sound", "values": {"longitudinal speed of sound": 4.86, "transverse speed of sound": 2.79, "Debye temperature": 297}, "vCPU_hours": 0.016, "longest_run": "Our DFT code, r²SCAN relaxation in a fixed cell for the elastic constants (2 atoms, 7×7×7 k-mesh, 3 steps): 7 s on 4 vCPUs (Intel Xeon)"}, {"method": "r²SCAN, from the elastic constants", "program": "VASP 6.6.1", "structure_from": "r²SCAN", "calculation": "Christoffel's equation for sound", "values": {"longitudinal speed of sound": 4.86, "transverse speed of sound": 2.79, "Debye temperature": 297}}, {"method": "SCAN, from the elastic constants", "program": "VASP 6.6.1", "structure_from": "SCAN", "calculation": "Christoffel's equation for sound", "values": {"longitudinal speed of sound": 4.86, "transverse speed of sound": 2.78, "Debye temperature": 297}}], "hybrid functionals": [{"method": "B3LYP, from the polycrystal's moduli", "program": "our DFT code", "structure_from": "B3LYP", "calculation": "small strains in a hybrid", "notes": ["Our DFT code strained the relaxed crystal in B3LYP. Its stresses are corrected for a coarse k-mesh by runs of r²SCAN."], "values": {"Debye temperature": 303}, "vCPU_hours": 0.27, "longest_run": "Our DFT code, B3LYP relaxation in a fixed cell for the elastic constants (2 atoms, 5×5×5 k-mesh, 3 steps): 33 s on 16 vCPUs (AMD EPYC)"}, {"method": "HSE06+D3, from the polycrystal's moduli", "program": "our DFT code", "structure_from": "HSE06+D3", "calculation": "small strains in HSE06", "notes": ["Our DFT code strained the relaxed crystal in HSE06+D3. Its stresses are corrected for a coarse k-mesh by runs of r²SCAN+rVV10."], "values": {"Debye temperature": 302}, "vCPU_hours": 0.19, "longest_run": "Our DFT code, HSE06+D3 relaxation in a fixed cell for the elastic constants (2 atoms, 5×5×5 k-mesh, 3 steps): 17 s on 16 vCPUs (Intel Xeon)"}, {"method": "HSE06, from the polycrystal's moduli", "program": "our DFT code", "structure_from": "HSE06", "calculation": "small strains in HSE06", "notes": ["Our DFT code strained the relaxed crystal in HSE06. Its stresses are corrected for a coarse k-mesh by runs of r²SCAN."], "values": {"Debye temperature": 300}, "vCPU_hours": 0.3, "longest_run": "Our DFT code, HSE06 relaxation in a fixed cell for the elastic constants (2 atoms, 5×5×5 k-mesh, 3 steps): 46 s on 16 vCPUs (Intel Xeon)"}, {"method": "HSEsol, from the polycrystal's moduli", "program": "our DFT code", "structure_from": "HSEsol", "calculation": "small strains in a hybrid", "notes": ["Our DFT code strained the relaxed crystal in HSEsol. Its stresses are corrected for a coarse k-mesh by runs of r²SCAN."], "values": {"Debye temperature": 300}, "vCPU_hours": 0.2, "longest_run": "Our DFT code, HSEsol relaxation in a fixed cell for the elastic constants (2 atoms, 5×5×5 k-mesh, 3 steps): 18 s on 16 vCPUs (AMD EPYC)"}, {"method": "PBE0, from the polycrystal's moduli", "program": "our DFT code", "structure_from": "PBE0", "calculation": "small strains in a hybrid", "notes": ["Our DFT code strained the relaxed crystal in PBE0. Its stresses are corrected for a coarse k-mesh by runs of r²SCAN."], "values": {"Debye temperature": 302}, "vCPU_hours": 0.27, "longest_run": "Our DFT code, PBE0 relaxation in a fixed cell for the elastic constants (2 atoms, 5×5×5 k-mesh, 3 steps): 34 s on 16 vCPUs (AMD EPYC)"}, {"method": "r²SCAN0, from the polycrystal's moduli", "program": "our DFT code", "structure_from": "r²SCAN0", "calculation": "small strains in a hybrid", "notes": ["Our DFT code strained the relaxed crystal in r²SCAN0. Its stresses are corrected for a coarse k-mesh by runs of r²SCAN."], "values": {"Debye temperature": 309}, "vCPU_hours": 0.34, "longest_run": "Our DFT code, r²SCAN0 relaxation in a fixed cell for the elastic constants (2 atoms, 5×5×5 k-mesh, 3 steps): 42 s on 16 vCPUs (AMD EPYC)"}, {"method": "r²SCANh, from the polycrystal's moduli", "program": "our DFT code", "structure_from": "r²SCANh", "calculation": "small strains in a hybrid", "notes": ["Our DFT code strained the relaxed crystal in r²SCANh. Its stresses are corrected for a coarse k-mesh by runs of r²SCAN."], "values": {"Debye temperature": 303}, "vCPU_hours": 0.33, "longest_run": "Our DFT code, r²SCANh relaxation in a fixed cell for the elastic constants (2 atoms, 5×5×5 k-mesh, 3 steps): 45 s on 16 vCPUs (AMD EPYC)"}]}}